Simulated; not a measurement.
{"formula": "C2H6KN4O4P", "space_group": "Fdd2", "property": "orbital make-up of the electronic states", "method": {"name": "r²SCAN+rVV10, with Löwdin's projections of the states", "program": "our DFT code", "known_error": "In our tests on 61 crystals, our DFT code and VASP agreed within 0.05 eV on a centre and 1 point on a share nine times in ten, but another choice of orbitals often changes a share by 10 to 60% of itself, and typically moves a centre by 0.1 eV, or by 0.3 for an early metal's d and 0.7 for a metal's p."}, "notes": ["Our DFT code projects the states on free atoms' orbitals, made orthogonal by Löwdin's method, and our own script averages over energy, so counts and shares are approximate.", "A shell's centre is the mean energy of the middle 80% of its filled states, over all its element's atoms, and its marks are the means around their 10% and 90% points. Its count includes its share of the bonds, so a formally empty shell has one too.", "What a shell has below the lowest energy that is counted, as in the 2s bands of N, O and F, is left out, so its count can be short.", "Energies are from the valence-band top, and states are counted down to −12 eV, or −17 for K 3p. A shell may have gaps between its marks, so its centre is a mean and needn't be a level. Weight in a distant band can pull a mark far out, and the centre too.", "The shares of the highest filled and the lowest empty state are means over any states that are degenerate with them. Those within 0.3 eV can differ, since a flatter band nearby can outweigh that state.", "The rest of the states lies in shells that aren't named, such as most elements' outer s, or in no orbital, as between the atoms. Most metals' empty p shells aren't projected on, so their neighbours' counts and shares take in part of that weight.", "The remaining notes are on the crystal's structure and ground state.", "The gap in r²SCAN+rVV10 is typically 20 to 30% too narrow, by our tests."], "values": {"filled_shells": {"K 3p": {"electrons_per_atom": 6.0, "centre_eV": -11.26, "lower_mark_eV": -11.3, "upper_mark_eV": -11.2}, "C 2p": {"electrons_per_atom": 1.7, "centre_eV": -5.81, "lower_mark_eV": -8.9, "upper_mark_eV": -4.3}, "P 3p": {"electrons_per_atom": 1.3, "centre_eV": -5.89, "lower_mark_eV": -9.7, "upper_mark_eV": -2.3}, "O 2p": {"electrons_per_atom": 4.9, "centre_eV": -2.4, "lower_mark_eV": -5.8, "upper_mark_eV": -0.6}, "N 2p": {"electrons_per_atom": 4.2, "centre_eV": -4.77, "lower_mark_eV": -9.5, "upper_mark_eV": -0.3}, "H 1s": {"electrons_per_atom": 0.5, "centre_eV": -7.27, "lower_mark_eV": -9.7, "upper_mark_eV": -4.6}}, "shares_within_0.3_eV_of_the_valence_band_top_percent": {"N 2p": 79, "O 2p": 19, "C 2p": 1, "the rest": 1}, "shares_within_0.3_eV_of_the_conduction_band_bottom_percent": {"C 2p": 43, "N 2p": 17, "O 2p": 16, "P 3p": 5, "H 1s": 3, "the rest": 16}, "shares_of_the_highest_filled_state_percent": {"N 2p": 84, "O 2p": 14, "C 2p": 1, "the rest": 1}, "shares_of_the_lowest_empty_state_percent": {"C 2p": 43, "N 2p": 17, "O 2p": 16, "P 3p": 6, "H 1s": 3, "the rest": 15}}, "structure": {"cell": {"a": 10.336, "b": 12.542, "c": 10.842}, "sites": [["K", "8a", 0, 0, -0.0043], ["C", "16b", 0.0821, 0.1377, 0.7138], ["P", "8a", 0, 0, 0.3133], ["O", "16b", 0.0178, 0.3607, 0.28], ["O", "16b", 0.032, 0.1003, 0.245], ["N", "16b", 0.0981, 0.2987, 0.9497], ["N", "16b", 0.1219, 0.2288, 0.6562], ["H", "16b", 0.0281, 0.2941, 0.8848], ["H", "16b", 0.0669, 0.2939, 0.679], ["H", "16b", 0.1132, 0.4796, 0.2327]], "relaxed_in": "r²SCAN+rVV10", "starting_structure": "a calculated one from the Materials Project"}, "ground_state": {"method": "r²SCAN+rVV10", "program": "our DFT code", "energy_above_hull_meV_per_atom": 30, "magnetic_order": "none"}, "notes_on_the_results": {"notes": ["The highest energy at which K 3p holds most of the states is −11.19 eV, and the next band begins 0.70 eV above that."]}, "run_times": {"this_property": ["Our DFT code, r²SCAN+rVV10 single point with density of states (36 atoms, 4×4×4 k-mesh, 9×9×9 k-mesh for the density of states): 63 s on 16 vCPUs (AMD EPYC)."]}}